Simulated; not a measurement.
{"material": "amorphous Sb₃₆Ge₂₄Te₂₆S₁₄", "nominal_atomic_percent": {"Ge": 24.0, "S": 14.0, "Sb": 36.0, "Te": 26.0}, "how_its_cells_were_made": "A learned potential (a NEP) cooled 6 melts of about 100 atoms (starting temperature 1200 K) at 0.7 K/ps, under 0.3 GPa, and another, PET-MAD, annealed them. VASP, in r²SCAN+rVV10 without spin, then relaxed each glass's atoms and volume at 0 K. The melts were cooled under a load, which was chosen to bring six trial glasses near their measured densities. So fast a quench leaves more disorder than a real glass has, and the composition may really crystallise or unmix.", "cells": 6, "density": {"method": "The volume that VASP's r²SCAN+rVV10 gave after the learned potential's quench.", "known_error": "It was about 4% under the measured density in 32 chalcogenide glasses and films.", "g_per_cm3": 5.41}, "thermal_conductivity": {"method": "Calculated by the harmonic theory of Allen and Feldman, in r²SCAN+rVV10 without spin, by our plane-wave PAW DFT code. That relaxed each cell's atoms again at its volume, to 0.003 eV/Å, and found its force constants by perturbation theory, at 300 eV and Γ. They were interpolated to 4×4×4 wavevectors, with the long-ranged forces of the Born charges. Those forces are left out in cells 3 and 4, where the filled and empty levels at that k-point, which may be a defect's, lie within 0.5 eV, and the levels there are smeared by 0.05 eV. A mode's diffusivity sums its couplings to the others by the heat flux, and we gave that sum's delta function a Gaussian's standard deviation of 0.35 to 0.38 meV, which is four spacings of the lower half of the modes. The modes have Bose–Einstein statistics, and the structure is frozen at every temperature. Anharmonicity, the long free paths of sound waves, any electrons' heat and a film's interfaces are left out.", "known_error": "It usually reads low, and it failed its check on changes. For about 35 chalcogenide glasses and films at room temperature, it gave a median of about 0.75 of the measured value, and 0.6 to 1.15 for eight in ten. Most bulk selenides read about 0.7, as did Ge₂Sb₂Te₅, the best-measured film, while one laboratory's films and two Te-rich glasses mostly read high. It followed the changes among bulk Ge–Ga–Se glasses, but among like tellurides it did worse than assuming none. Other temperatures are unchecked, and many such glasses soften or crystallise below 600 K.", "numerical_tests": "In tests on about ten chalcogenide cells, another k-point moved the value at 300 K by up to 4%, and the recommended 500 eV by about 1% at most. Leaving out the Born charges' forces lowered it by 2 to 6%. VASP's force constants, with our own sum, gave 7% more in one cell. Twice the atoms moved GeSe₂'s by −1 ± 3%.", "cautions": ["Some of these results are doubtful; see the notes after them."], "at_300_k_w_per_m_k": 0.158, "its_standard_error_over_the_cells": 0.007, "by_cell_at_300_k_w_per_m_k": {"1": 0.145, "2": 0.138, "3": 0.172, "4": 0.184, "5": 0.164, "6": 0.146}, "thermal_diffusivity_at_300_k_mm2_per_s": 0.121, "by_temperature_w_per_m_k": {"100 K": 0.147, "150 K": 0.154, "200 K": 0.156, "250 K": 0.158, "300 K": 0.158, "400 K": 0.159, "500 K": 0.159, "600 K": 0.16}, "notes_on_the_results": {"cautions": ["In cell 4, some interpolated modes away from Γ are imaginary, and are left out."]}}, "minimum_thermal_conductivity": {"method": "Cahill and Pohl's formula, for comparison, with the speeds of sound from Voigt's averages of VASP's r²SCAN+rVV10 elastic constants. For those a learned potential proposed how the ions follow a strain.", "known_error": "It reads high. For about 35 chalcogenides, the value at 300 K was a median 1.3 times the measured one, and 1.1 to 2.1 for eight in ten. Such cells' Young's moduli average about 14% under the measured ones, so the speeds are probably a little low.", "longitudinal_and_transverse_speeds_km_per_s": [2.58, 1.43], "at_300_k_w_per_m_k": 0.31, "at_high_temperature_w_per_m_k": 0.31}, "thermodynamics": {"method": "Our harmonic sums over the same r²SCAN+rVV10 modes of our DFT code, at constant volume.", "known_error": "They weren't checked against measurements. They leave out anharmonicity, expansion, the glass transition and the configurational entropy.", "heat_capacity_j_per_g_k": {"100 K": 0.189, "150 K": 0.217, "200 K": 0.23, "250 K": 0.238, "300 K": 0.242, "400 K": 0.246, "500 K": 0.248, "600 K": 0.249}, "vibrational_entropy_at_300_k_j_per_k_and_mole_of_atoms": 43.8, "zero_point_energy_mev_per_atom": 23.5}, "vibrations": {"method": "Our sums over the same harmonic r²SCAN+rVV10 modes and Allen–Feldman diffusivities of our DFT code, with the cells pooled. A participation ratio is 1 where all atoms share a mode's energy equally.", "known_error": "They weren't checked against measurements. In four cells of various glasses, VASP's wavenumbers agreed within about 5 cm⁻¹ (root mean square). So small a cell describes the lowest band poorly, and overstates a localised mode's participation ratio.", "columns": ["per cent of the modes", "their mean diffusivity in mm²/s", "per cent of the conductivity at 300 K", "their mean participation ratio at Γ", "per cent of the infrared intensity at Γ, by the Born charges of cells 1, 2, 5 and 6"], "by_wavenumber_per_cm": {"0 to 50": [17.7, 0.314, 47.9, 0.42, 5.2], "50 to 100": [28.7, 0.151, 37.0, 0.41, 13.7], "100 to 150": [20.2, 0.062, 10.6, 0.24, 22.6], "150 to 200": [16.0, 0.028, 3.7, 0.16, 12.9], "200 to 250": [8.1, 0.009, 0.6, 0.05, 10.6], "250 to 300": [3.9, 0.007, 0.2, 0.03, 15.2], "300 to 350": [3.8, 0.005, 0.1, 0.03, 14.6], "350 to 400": [1.6, 0.002, 0.0, 0.02, 4.8], "400 to 450": [0.1, 0.001, 0.0, 0.02, 0.4]}}, "dielectric_response": {"method": "Perturbation theory in r²SCAN+rVV10 by our DFT code, on one shifted k-point, with the ions' part from the harmonic modes at Γ. One soft mode can dominate that part in a cell, so these are medians over cells 1, 2, 5 and 6.", "known_error": "These weren't checked against measurements, and defect levels in a quenched cell's gap can inflate them. In 99 chalcogenide cells the electronic constant was a median 6% above that of a method in VASP, and the static one 9%. In cells 1, 2, 5 and 6, the program warned that the k-points may be too few for this response.", "electronic_dielectric_constant": 19.3, "static_dielectric_constant": 32.6, "mean_born_charges_e": {"Ge": 1.75, "S": -2.56, "Sb": 1.29, "Te": -2.07}}, "run_times": ["r²SCAN+rVV10 relaxation, perturbation theory with a field and Allen–Feldman sums in our DFT code, 4 runs (100 atoms): 913 to 1,021 s each on 16 vCPUs (AMD EPYC).", "r²SCAN+rVV10 relaxation, perturbation theory and Allen–Feldman sums in our DFT code, 2 runs (100 atoms): 844 to 1,114 s each on 16 vCPUs (AMD EPYC)."]}